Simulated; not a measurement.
{"conductor": "Ir (fcc)", "space_group": "Fm-3m (225)", "shape": "a free-standing (111) film", "atoms_in_the_bare_cut's_repeat": "Ir8", "cover_on_the_upper_face": "H", "nominal_thickness_nm_at_r²SCAN's_lattice": 1.78, "series": ["The (111) films of Ir (fcc), with H on the upper face", "Covers on the 1.78 nm (111) film of Ir (fcc)"], "about": "The ballistic conductance counts the channels that are open along the current, with the atoms at rest. It's the most that this perfect periodic structure could pass, with ideal contacts, and isn't a resistivity: a real line conducts far less once it's longer than a mean free path, and roughness can scatter its surface's states most.", "method": "Plane-wave PAW DFT in VASP, in r²SCAN, PBEsol, RPBE and PBEsol+SOC, at 450 eV, with the datasets H and Ir, about 13 Å of vacuum and no dipole correction. The structure is r²SCAN's, and in PBEsol and RPBE it's scaled evenly to that method's own bulk volume, without being relaxed again. PBEsol+SOC adds spin–orbit coupling to PBEsol's converged potential, without further self-consistency. The self-consistent run, which gives the work function, has a Gaussian smearing of 0.06 eV, and k-points that span 60 Å or more. In its fixed potential we took the bands and their slopes at 170 k-points in r²SCAN. Our own script then continued each level linearly across its cell of that mesh, found the chemical potential at 300 K, and averaged the number of open channels over the electrons' energies. The bulk's values are calculated likewise, along the same direction. The nominal thickness is that of a layer that holds the conductor's atoms at the bulk's mean volume for an atom. The adsorption energy is over the bare film and half of a molecule of H2, at 0 K and with no zero-point energy, so a negative one binds. 1 fΩ m² is 10⁻¹⁵ Ω m², and one quantum is 77.5 µS.", "structure_found_by": "It's a flat cut through the crystal. It keeps r²SCAN's bulk lattice along its plane, in the shortest repeat. PBEsol relaxed all its atoms, both as cut and from a shaken start with no symmetry. The shaken one ended no lower, to within 5 meV, so r²SCAN then relaxed the other. Longer repeats and other packings weren't searched, so it needn't be the lowest form, and a real film might reconstruct or break up. One H atom in each 2 of those repeats was then set on the upper face at 6 places in turn, and the whole film was shaken and relaxed in PBEsol. Those ended up to 0.05 eV apart, and r²SCAN relaxed the lowest, in any symmetry that it nearly had and that cost it no energy. It did the same for the next that was over 0.02 eV higher, and this is the lower of the two. Other coverages, other orders and starts beneath the face weren't tried. The cover has one atom in every 2 repeats of the bare film, or 7.8 per nm². It's perfectly ordered, so it changes the bands but scatters nothing. Its atoms lie 2.7 Å apart, in rows that are 4.7 Å apart and run at 60° to [10-1] and 30° to [1-21]. r²SCAN's relaxation has 0.1 eV of smearing, and k-points that span 40 Å or more. With those it also tried a start with parallel moments and one with mixed signs. No moment of 0.1 μB stayed that lowers the cell by 3 meV, so the final runs start with no spin.", "tests": "Our sums gave free electrons' exact conductance within 1% in one, two and three dimensions, but they can miscount at a node or a small gap, usually upwards, unless the mesh there is very fine. Several metals' bulk conductances are within about 1% of those that a second code, our DFT code, gave by another method, and CoSi's and CuAl2's within 3%. A finer mesh moved most tested bulks' by at most about 1%. In seven films, of Cu, Ru, Mo, NiAl, MoP, CoSi and NbAs, a cutoff of 600 eV, 5 Å more vacuum, denser k-points or a finer mesh for the bands moved r²SCAN's conductance by at most 1.1%, its excess energy by 0.4% and its work function by 0.03 eV (0.7%). ", "lab_check": "The conductance hasn't been checked against measurements. The work functions missed our check, on 24 clean faces of ten elements, in films of 1.5 nm or more, against Derry, Kern and Worth's recommended values (as arXiv:1902.07811 quotes them). On average r²SCAN's were 0.28 eV (5.9%) off, PBEsol's 0.20 eV (4.2%) and RPBE's 0.41 eV (8.7%), mostly too low, where our mark was 5%. Their changes between faces were 38 to 43% off, against a mark of 35%, though about 89% had the right sign.", "results": {"r²SCAN": {"ballistic_conductance_along": {"[10-1]": {"in_quanta_of_2e2_over_h_per_nm_of_width": 32.2, "per_area_of_the_cross_section_per_fOhm_m2": 1.4, "the_bulk's_per_fOhm_m2": 2.01, "over_the_bulk's": 0.698, "over_the_bare_film's": 0.806, "quanta_with_the_chemical_potential_shifted_by_eV": {"-0.2": 33.4, "-0.1": 32.9, "+0.1": 31.4, "+0.2": 33.6}, "conductivity_over_the_bulk's_if_all_states_had_one_lifetime": 0.527}, "[1-21]": {"in_quanta_of_2e2_over_h_per_nm_of_width": 33.4, "per_area_of_the_cross_section_per_fOhm_m2": 1.45, "the_bulk's_per_fOhm_m2": 1.99, "over_the_bulk's": 0.732, "over_the_bare_film's": 0.866, "quanta_with_the_chemical_potential_shifted_by_eV": {"-0.2": 34.9, "-0.1": 34.4, "+0.1": 32.6, "+0.2": 34.6}, "conductivity_over_the_bulk's_if_all_states_had_one_lifetime": 0.577}}, "density_of_states_at_the_chemical_potential_per_eV_and_atom_of_the_conductor": 0.851, "the_bulk's_density_of_states": 0.876, "mean_of_the_two_faces'_work_functions_eV": 5.52, "adsorption_energy_eV_per_atom": -0.53}, "PBEsol": {"lengths_scaled_by": 0.9951, "ballistic_conductance_along": {"[10-1]": {"in_quanta_of_2e2_over_h_per_nm_of_width": 32.2, "per_area_of_the_cross_section_per_fOhm_m2": 1.41, "the_bulk's_per_fOhm_m2": 2.04, "over_the_bulk's": 0.689, "over_the_bare_film's": 0.81, "quanta_with_the_chemical_potential_shifted_by_eV": {"-0.2": 34.1, "-0.1": 33.3, "+0.1": 31.7, "+0.2": 33.7}, "conductivity_over_the_bulk's_if_all_states_had_one_lifetime": 0.522}, "[1-21]": {"in_quanta_of_2e2_over_h_per_nm_of_width": 33.3, "per_area_of_the_cross_section_per_fOhm_m2": 1.46, "the_bulk's_per_fOhm_m2": 2.02, "over_the_bulk's": 0.719, "over_the_bare_film's": 0.869, "quanta_with_the_chemical_potential_shifted_by_eV": {"-0.2": 35.2, "-0.1": 34.6, "+0.1": 32.8, "+0.2": 34.6}, "conductivity_over_the_bulk's_if_all_states_had_one_lifetime": 0.565}}, "density_of_states_at_the_chemical_potential_per_eV_and_atom_of_the_conductor": 0.858, "the_bulk's_density_of_states": 0.895, "mean_of_the_two_faces'_work_functions_eV": 5.54, "adsorption_energy_eV_per_atom": -0.6}, "RPBE": {"lengths_scaled_by": 1.0091, "ballistic_conductance_along": {"[10-1]": {"in_quanta_of_2e2_over_h_per_nm_of_width": 32.0, "per_area_of_the_cross_section_per_fOhm_m2": 1.38, "the_bulk's_per_fOhm_m2": 1.99, "over_the_bulk's": 0.692, "over_the_bare_film's": 0.815, "quanta_with_the_chemical_potential_shifted_by_eV": {"-0.2": 34.0, "-0.1": 33.1, "+0.1": 31.7, "+0.2": 33.6}, "conductivity_over_the_bulk's_if_all_states_had_one_lifetime": 0.525}, "[1-21]": {"in_quanta_of_2e2_over_h_per_nm_of_width": 33.1, "per_area_of_the_cross_section_per_fOhm_m2": 1.43, "the_bulk's_per_fOhm_m2": 1.98, "over_the_bulk's": 0.723, "over_the_bare_film's": 0.872, "quanta_with_the_chemical_potential_shifted_by_eV": {"-0.2": 35.1, "-0.1": 34.4, "+0.1": 32.9, "+0.2": 34.5}, "conductivity_over_the_bulk's_if_all_states_had_one_lifetime": 0.569}}, "density_of_states_at_the_chemical_potential_per_eV_and_atom_of_the_conductor": 0.926, "the_bulk's_density_of_states": 0.967, "mean_of_the_two_faces'_work_functions_eV": 5.35, "adsorption_energy_eV_per_atom": -0.35}, "PBEsol+SOC": {"lengths_scaled_by": 0.9951, "ballistic_conductance_along": {"[10-1]": {"in_quanta_of_2e2_over_h_per_nm_of_width": 30.0, "per_area_of_the_cross_section_per_fOhm_m2": 1.31, "the_bulk's_per_fOhm_m2": 1.94, "over_the_bulk's": 0.675, "over_the_bare_film's": 0.794, "quanta_with_the_chemical_potential_shifted_by_eV": {"-0.2": 31.2, "-0.1": 30.4, "+0.1": 29.5, "+0.2": 29.1}, "conductivity_over_the_bulk's_if_all_states_had_one_lifetime": 0.481}, "[1-21]": {"in_quanta_of_2e2_over_h_per_nm_of_width": 31.8, "per_area_of_the_cross_section_per_fOhm_m2": 1.39, "the_bulk's_per_fOhm_m2": 1.92, "over_the_bulk's": 0.724, "over_the_bare_film's": 0.874, "quanta_with_the_chemical_potential_shifted_by_eV": {"-0.2": 32.9, "-0.1": 32.3, "+0.1": 31.0, "+0.2": 30.7}, "conductivity_over_the_bulk's_if_all_states_had_one_lifetime": 0.553}}, "density_of_states_at_the_chemical_potential_per_eV_and_atom_of_the_conductor": 0.915, "the_bulk's_density_of_states": 0.91}}, "agreement_on_the_conductance_per_area": {"[10-1]": {"range_across_methods_as_percent_of_their_mean": 7, "it_is": "below the bulk's in every method"}, "[1-21]": {"range_across_methods_as_percent_of_their_mean": 5, "it_is": "below the bulk's in every method"}}, "inside_the_film": {"about": "In r²SCAN. The shares of the conductance along [10-1] weigh each state by its projections on the atoms' spheres, which favour d orbitals.", "layers": 8, "spacings_of_the_top_layers_in_the_bulk_and_here_A": [[2.224, 2.193], [2.224, 2.223], [2.224, 2.228]], "the_cover": {"atoms_per_nm2": 7.8, "height_over_the_conductor's_highest_atom_A": 1.59, "bonds_within_1.25_times_its_shortest_A": {"Ir": [1.59]}, "percent_of_the_conductance": 0.1}, "percent_of_the_conductance_by_layer_from_the_top": [["Ir2", 12.0], ["Ir2", 11.7], ["Ir2", 11.4], ["Ir2", 11.5], ["Ir2", 11.5], ["Ir2", 11.7], ["Ir2", 14.0], ["Ir2", 16.1]]}, "structure_in_r²SCAN": {"repeat_A": [[4.086, 2.3591, 0.0], [-1.362, 2.3591, 0.0]], "currents'_directions": {"[10-1]": [1.0, 0.0, 0.0], "[1-21]": [0.0, -1.0, 0.0]}, "atoms_A": [["Ir", 1.387, 0.766, 7.55], ["Ir", 0.024, -0.021, 9.727], ["Ir", 2.749, 1.553, 11.937], ["Ir", 1.387, 0.766, 14.167], ["Ir", 0.029, -0.018, 16.391], ["Ir", 2.747, 1.552, 18.642], ["Ir", 1.385, 0.765, 20.853], ["Ir", 0.019, -0.024, 23.0], ["Ir", 2.749, 3.125, 7.551], ["Ir", 1.387, 2.339, 9.725], ["Ir", 4.112, 3.912, 11.937], ["Ir", 2.748, 3.125, 14.172], ["Ir", 1.39, 2.341, 16.397], ["Ir", 4.112, 3.913, 18.603], ["Ir", 2.756, 3.129, 20.839], ["Ir", 1.385, 2.338, 23.077], ["H", 1.384, 2.337, 24.664]]}, "run_times": ["r²SCAN relaxation of a bulk crystal, in VASP, 2 runs (1 atoms): 13 to 29 s each on 16 vCPUs (AMD EPYC).", "r²SCAN bands of a bulk crystal, in VASP (1 atoms): 200 s on 16 vCPUs (AMD EPYC).", "PBEsol relaxation of a bulk crystal, in VASP, 2 runs (1 atoms): 6 to 26 s each on 16 vCPUs (AMD EPYC).", "PBEsol bands of a bulk crystal, in VASP (1 atoms): 95 s on 16 vCPUs (AMD EPYC).", "RPBE relaxation of a bulk crystal, in VASP, 2 runs (1 atoms): 7 to 15 s each on 16 vCPUs (AMD EPYC).", "RPBE bands of a bulk crystal, in VASP (1 atoms): 379 s on 16 vCPUs (AMD EPYC).", "PBEsol bands with spin–orbit coupling of a bulk crystal, in VASP (1 atoms): 740 s on 16 vCPUs (AMD EPYC).", "PBEsol relaxation of a film, in VASP, 10 runs (8 to 17 atoms): 152 to 2,951 s each on 16 vCPUs (AMD EPYC).", "r²SCAN relaxation of a film, in VASP, 3 runs (8 to 17 atoms): 187 to 2,090 s each on 16 vCPUs (AMD EPYC, Intel Xeon).", "r²SCAN single point of a film, in VASP, 7 runs (8 to 17 atoms): 377 to 5,863 s each on 16 vCPUs (AMD EPYC, Intel Xeon).", "r²SCAN bands of a film, in VASP, 2 runs (8 to 17 atoms): 415 to 2,022 s each on 16 vCPUs (AMD EPYC).", "r²SCAN single point of a bulk crystal, in VASP (1 atoms): 42 s on 16 vCPUs (AMD EPYC).", "PBEsol bands of a film, in VASP, 2 runs (8 to 17 atoms): 267 to 1,174 s each on 16 vCPUs (AMD EPYC).", "PBEsol single point of a bulk crystal, in VASP (1 atoms): 28 s on 16 vCPUs (Intel Xeon).", "RPBE bands of a film, in VASP, 2 runs (8 to 17 atoms): 321 to 1,074 s each on 16 vCPUs (AMD EPYC, Intel Xeon).", "RPBE single point of a bulk crystal, in VASP (1 atoms): 20 s on 16 vCPUs (Intel Xeon).", "PBEsol bands with spin–orbit coupling of a film, in VASP, 2 runs (8 to 17 atoms): 504 to 3,426 s each on 16 vCPUs (AMD EPYC, Intel Xeon).", "r²SCAN relaxation of a molecule, in VASP, 2 runs (2 atoms): 26 to 31 s each on 16 vCPUs (AMD EPYC).", "r²SCAN single point of a molecule, in VASP (2 atoms): 12 s on 16 vCPUs (AMD EPYC).", "PBEsol single point of a film, in VASP (8 atoms): 113 s on 16 vCPUs (AMD EPYC).", "PBEsol relaxation of a molecule, in VASP, 2 runs (2 atoms): 6 to 11 s each on 16 vCPUs (AMD EPYC, Intel Xeon).", "PBEsol single point of a molecule, in VASP (2 atoms): 7 s on 16 vCPUs (AMD EPYC).", "RPBE single point of a film, in VASP (8 atoms): 153 s on 16 vCPUs (AMD EPYC).", "RPBE relaxation of a molecule, in VASP, 2 runs (2 atoms): 6 to 25 s each on 16 vCPUs (AMD EPYC).", "RPBE single point of a molecule, in VASP (2 atoms): 8 s on 16 vCPUs (AMD EPYC)."]}